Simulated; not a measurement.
{"step": "Al(N(CH3)2)2(EtCp)* → Al(N(CH3)2)(EtCp)* + N(CH3)2*", "abbreviations": {"EtCp": "ethylcyclopentadienyl, C7H9"}, "face": "IrAl(110)", "about": "Part of a network of reactions for the thermal atomic layer deposition of IrAl on itself. The slab was cut from the crystal at rev-vdW-DF2's lattice (a = 3.006 Å), and is 6.5 Å thick, with its lowest 50% of atoms held and Al and Ir outermost. In rev-vdW-DF2 it had the lowest surface energy, by only 1 to 3%, of 8 endings of 5 low-index faces that aren't polar, each in its smallest cell, at chemical potentials midway between those of the film's equilibria with its two neighbouring solids. In rev-vdW-DF2's tests of this slab with Cl, CO and an adatom, a finer k-mesh than the energies' moved an energy of adsorption by up to 0.04 eV (2.2%), a wider cell (where the site was the same) by 0.02 eV (1.0%), and more held layers by 0.08 eV (4.1%), where the percentages are of those energies' mean size.", "method": "Plane-wave PAW DFT in our DFT code. rev-vdW-DF2 made the structures and vibrations, from starts that learned potentials proposed, and r²SCAN+rVV10, optB88-vdW and RPBE are single points on those structures. optB88-vdW is close kin to rev-vdW-DF2, so their agreement shows little, and RPBE has no dispersion, so it binds large fragments too weakly. A star marks what is adsorbed. Each fragment is alone in its cell on a clean face, where a film that grows is crowded and rough. Energies are electronic, with no zero-point energy unless they say so. The slab is Al56Ir56, with its lowest 56 atoms held, in a cell of 1.79 nm² by 25 Å, with a dipole correction. Its k-mesh is 2×2 shifted for structures and 2×2 shifted for energies, which are extrapolated from a Gaussian smearing of 0.2 eV. Each energy had a search for lower electronic states. rev-vdW-DF2's also tested for a magnet, and the other methods have spin only where it found one. Wavenumbers are with the slab held still, so by the reduced mass the stretch of a bond to one of its atoms is too low, by up to about half where that atom is much the lighter. Reactants and products are each at their lowest found, and apart, from runs that aren't among those timed here. Free molecules and solids were relaxed in rev-vdW-DF2 too, in cells and meshes of their own, and each method has one cutoff for them and the slab. Atoms count as bonded within 1.22 times the sum of their covalent radii plus 0.1 Å, and hollows of different stacking aren't told apart.", "search": "The learned potential PET-MAD began 18 scans and 40 guesses with the bonds half made, and refined the lowest, which it also tried at 24 other places. Another learned potential climbed from 32 copies of the lowest tops. DFT tried 1 of the lowest paths, and a lower one may exist. Moves between sites and conformers are taken to be faster than the step. One calculator jumped between all these structures, which is the likely cause of any warning on its trajectory's energy.", "known_errors": ["Against 15 barriers of small molecules on Ru, Rh, Ir and NiAl, derived from measurements (three are those of functionals that match molecular beams, one of them RPBE), the mean absolute error was 0.41 eV (46% of the mean size) in rev-vdW-DF2, 0.50 (55%) in r²SCAN+rVV10, 0.35 (39%) in optB88-vdW and 0.16 (18%) in RPBE. On average rev-vdW-DF2 put the 7 from the gas 0.56 eV (77%) too low, the 5 splittings on the surface 0.29 eV (31%) too low and the 3 recombinations 0.28 eV (22%) too high. In rev-vdW-DF2, 29 differences between them of over 0.2 eV (0.87 on average) were 58% off, and 86% had the right sign. So rev-vdW-DF2 missed our pass mark (0.2 eV and 25%, with differences under 50% off and 85% right in sign). RPBE met it. Trends between faces are barely tested. No measured case had a halogen, a precursor or a large ligand, or was on Mo or a silicide.", "In all 26 whole reactions that were checked against tabulated enthalpies (of metal halides, carbonyls and RuO₄), all four methods put the way from the gaseous precursor to the film too far uphill, by a mean 1.6 to 1.9 eV a molecule (47% to 57% of the mean size). Their spread doesn't show this error, and how it's shared among the steps is unknown.", "A random 162 steps were searched again on PET-MAD alone, about three times as hard and from another seed. In rev-vdW-DF2 its top was over 0.1 eV lower (about 14% of a typical barrier) in 24, and that much higher in 11. Only 10 of the lower ones were converged saddles that lead to the products, and those were at most 0.5 eV lower.", "As a test of the program alone, VASP made r²SCAN+rVV10 single points on the same structures for 1099 steps of smaller fragments without spin. Its barriers differed from our DFT code's by a mean 0.004 eV (0.6% of their mean size), and by at most 0.03."], "outcome": "The top is a saddle that was converged on DFT's forces, with a negative curvature along its mode. DFT relaxations from its two sides gave the structures before and after it. Those could stop at 0.05 eV/Å, so either may be a shelf and no true minimum.", "top_above_the_reactants_eV": {"rev-vdW-DF2": 1.09, "r²SCAN+rVV10": 1.15, "optB88-vdW": 1.11, "RPBE": 1.06, "range": "0.09 eV, 8% of their mean size (0.06 eV without RPBE)"}, "top_above_the_free_molecule_eV": {"rev-vdW-DF2": -2.51, "r²SCAN+rVV10": -3.04, "optB88-vdW": -2.24, "RPBE": 0.06, "range": "3.10 eV, 158% of their mean size (0.80 eV without RPBE)", "signs": "differ, but only by RPBE's"}, "reaction_energy_eV": {"rev-vdW-DF2": -0.01, "r²SCAN+rVV10": -0.01, "optB88-vdW": 0.04, "RPBE": -0.23, "range": "0.27 eV, of values near zero (0.05 eV without RPBE)", "signs": "differ, but only by RPBE's"}, "rates": {"about": "By transition-state theory, at kT/h over the highest in free energy of the top and the two sides, with no tunnelling, diffusion or count of equivalent paths. Where two fragments meet, a constant is per site, and is to be multiplied by both coverages. The adsorbate's atoms vibrate harmonically on a rigid slab, with imaginary modes and those under 50 cm⁻¹ raised to that, which understates the entropy of what is loosely bound.", "°C": [200, 300, 400], "forward": {"rev-vdW-DF2_zero_point_change_to_the_top_eV": -0.05, "rev-vdW-DF2_prefactor_over_the_top_at_300_°C_per_s": "1.0e+13", "log10_rate_constant_per_s": {"rev-vdW-DF2": [1.9, 3.9, 5.3], "r²SCAN+rVV10": [1.3, 3.4, 4.9], "optB88-vdW": [1.7, 3.7, 5.1], "RPBE": [2.2, 4.2, 5.5], "range": [0.9, 0.8, 0.6], "range_without_RPBE": [0.6, 0.5, 0.4]}}, "backward": {"rev-vdW-DF2_zero_point_change_to_the_top_eV": -0.02, "rev-vdW-DF2_prefactor_over_the_top_at_300_°C_per_s": "2.8e+12", "log10_rate_constant_per_s": {"rev-vdW-DF2": [1.0, 3.0, 4.4], "r²SCAN+rVV10": [0.4, 2.5, 4.0], "optB88-vdW": [1.2, 3.2, 4.6], "RPBE": [-1.1, 1.3, 3.0], "range": [2.3, 1.9, 1.6], "range_without_RPBE": [0.8, 0.7, 0.6]}}, "from_the_gas": {"about": "Of an ideal gas that is trapped at every collision, and then either leaves or takes this step, on 15 sites a nm².", "collisions_per_site_and_s_at_10_Pa": [5600.0, 5100.0, 4700.0], "log10_chance_per_collision": {"rev-vdW-DF2": [0.0, 0.0, 0.0], "r²SCAN+rVV10": [0.0, 0.0, 0.0], "optB88-vdW": [0.0, 0.0, 0.0], "RPBE": [-9.1, -9.0, -8.8], "range": [9.1, 9.0, 8.8], "range_without_RPBE": [0.0, 0.0, 0.0]}}}, "in_rev-vdW-DF2": {"apart": {"Al(N(CH3)2)2(EtCp)*": "Al to 1 Al and 2 Ir; C to 1 Ir (×4); C to 1 Al; N to 1 Ir", "Al(N(CH3)2)(EtCp)*": "Al to 2 Al and 2 Ir; C to 1 Ir (×4); C to 1 Al", "N(CH3)2*": "N to 1 Al and 1 Ir"}, "along_the_path": {"before": {"eV_against_the_top_on_the_structures_mesh": -1.09, "parting_Al1–N22_Å": 1.95, "bonded": "Al to 1 Al and 2 Ir; C to 1 Ir (×4); C to 1 Al; N to 1 Ir"}, "top": {"eV_against_the_top_on_the_structures_mesh": 0.0, "parting_Al1–N22_Å": 2.47, "bonded": "Al to 1 Al and 2 Ir; C to 1 Ir (×4); C to 1 Al; N to 1 Al and 1 Ir"}, "after": {"eV_against_the_top_on_the_structures_mesh": -0.56, "parting_Al1–N22_Å": 3.38, "bonded": "Al to 1 Al and 2 Ir; C to 1 Ir (×4); C to 1 Al; N to 1 Al and 1 Ir"}}, "at_the_top": {"bonds_to_the_slab_Å": {"Al1–Ir(s)": [2.5, 2.69], "Al1–Al(s)": [2.61], "C9–Ir(s)": [2.26], "C10–Ir(s)": [2.23], "C12–Al(s)": [2.27], "C14–Ir(s)": [2.21], "C16–Ir(s)": [2.21], "N22–Ir(s)": [2.29], "N22–Al(s)": [2.39]}, "own_bonds_Å": {"C2–C6": 1.52, "C6–C9": 1.52, "C9–C10": 1.45, "Al1–C12": 2.18, "C10–C12": 1.52, "C12–C14": 1.52, "C9–C16": 1.51, "C14–C16": 1.45, "Al1–N22": 2.47, "C18–N22": 1.48, "N22–C23": 1.48, "Al1–N31": 1.82, "C27–N31": 1.45, "N31–C32": 1.45}, "bader_charge_e": -0.28, "bader_charges_e": {"Al1": 2.2, "C2": 0.02, "C6": 0.04, "C9": -0.12, "C10": -0.14, "C12": -0.71, "C14": -0.13, "C16": -0.16, "C18": 0.31, "N22": -1.22, "C23": 0.29, "C27": 0.36, "N31": -1.38, "C32": 0.35}, "work_function_eV": {"clean": 5.18, "with_it": 4.3}, "d_band_centre_of_the_bonded_atoms_when_clean_eV": -1.7, "largest_move_of_a_slab_atom_Å": 0.18, "wavenumbers_cm-1": "288i 70 75 80 90 101 102 114 133 146 158 168 179 192 196 228 235 243 251 253 268 278 287 297 307 314 358 400 401 449 472 548 582 615 624 754 765 825 863 867 880 928 945 960 968 973 997 1002 1026 1031 1051 1057 1063 1078 1086 1091 1098 1120 1138 1149 1169 1175 1233 1243 1250 1289 1321 1348 1366 1377 1386 1393 1407 1413 1417 1419 1421 1423 1427 1432 1443 1447 1449 1468 2820 2825 2864 2872 2876 2879 2880 2899 2907 2909 2917 2931 2964 2968 2980 2985 3016 3019 3041 3053 3059", "structure_Å": "Al1 0.00 0.00 1.90; C2 5.16 -2.71 3.33; H3 6.00 -3.17 3.88; H4 5.59 -2.17 2.47; H5 4.69 -1.96 3.99; C6 4.17 -3.78 2.90; H7 4.70 -4.63 2.43; H8 3.68 -4.20 3.80; C9 3.03 -3.31 2.00; C10 2.56 -1.94 1.98; H11 3.14 -1.15 2.46; C12 1.05 -1.90 2.17; H13 0.87 -1.66 3.24; C14 0.63 -3.34 1.94; H15 -0.30 -3.69 2.41; C16 1.80 -4.19 1.92; H17 1.82 -5.17 2.41; C18 -2.94 -1.24 2.79; H19 -2.35 -1.26 3.73; H20 -2.85 -2.21 2.29; H21 -4.00 -1.09 3.06; N22 -2.47 -0.14 1.91; C23 -2.67 1.12 2.66; H24 -2.19 1.99 2.18; H25 -3.75 1.37 2.75; H26 -2.25 1.03 3.67; C27 0.02 0.10 4.82; H28 -0.16 -0.98 4.72; H29 -0.86 0.52 5.36; H30 0.89 0.23 5.50; N31 0.24 0.74 3.54; C32 0.47 2.16 3.72; H33 -0.41 2.68 4.16; H34 1.33 2.34 4.40; H35 0.70 2.64 2.76; Al(s) 0.87 -1.51 -0.05; Ir(s) -1.60 -0.71 -0.14; Ir(s) 0.85 1.10 -0.18; Ir(s) 3.30 -2.42 -0.06; Ir(s) 0.91 -4.12 -0.10; Al(s) -4.03 0.20 0.13"}}, "notes": ["Whatever has over nine atoms other than H is in a wider cell than the rest. Each energy is taken against its own cell's clean slab.", "No barrier was sought between the gas and its adsorbed state."], "doubts": ["Some of these results are doubtful; see the notes after them."], "notes_on_the_results": {"doubts": ["Al(N(CH3)2)2(EtCp)* has a ring that lies on the slab, and holds its Al by only one carbon, so it's well on the way to splitting.", "Al(N(CH3)2)(EtCp)* has a ring that lies on the slab, and holds its Al by only one carbon, so it's well on the way to splitting."]}, "run_times": ["a search for a fragment's poses with the learned potential PET-MAD (147 atoms): 3,799 s on 16 vCPUs (Intel Xeon).", "a search for a step's saddles with the learned potential PET-MAD (147 atoms): 2,400 s on 16 vCPUs (Intel Xeon).", "rev-vdW-DF2 search for a saddle and its ends in our DFT code, with the learned potential PET-MAD choosing the steps (147 atoms): 822 s on 16 vCPUs (AMD EPYC).", "rev-vdW-DF2 relaxation of a slab in our DFT code (112 atoms): 81 s on 16 vCPUs (AMD EPYC).", "rev-vdW-DF2 single point on a slab in our DFT code, with a search for lower electronic states, 3 runs (112 to 147 atoms): 57 to 683 s each on 16 vCPUs (AMD EPYC, Intel Xeon).", "r²SCAN+rVV10 single point on a slab in our DFT code, with a search for lower electronic states, 2 runs (112 to 147 atoms): 227 to 245 s each on 16 vCPUs (AMD EPYC).", "optB88-vdW single point on a slab in our DFT code, with a search for lower electronic states, 2 runs (112 to 147 atoms): 66 to 75 s each on 16 vCPUs (AMD EPYC).", "RPBE single point on a slab in our DFT code, with a search for lower electronic states, 2 runs (112 to 147 atoms): 50 to 64 s each on 16 vCPUs (AMD EPYC).", "searches for saddles and their ends with a learned potential, and not DFT (147 atoms): 35 s on one shared H100.", "rev-vdW-DF2 force constants of an adsorbate by finite differences in our DFT code, 6 runs (147 atoms): 913 to 1,964 s each on 16 vCPUs (AMD EPYC, Intel Xeon)."]}